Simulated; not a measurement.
{"material": "amorphous SiO₂/largely crystalline HfO₂ with an oxide layer of Al", "family": "dipole layers between amorphous silica and largely crystalline hafnia", "design": {"dopant": "Al", "codopant": null, "share": 50}, "added_cations_1e14_per_cm2": {"Al": 7.26}, "method": "Learned potentials made this structure. NEP89 quenched the two films, and PET-MAD relaxed them, and then, with every mass set to 25 u, melted the middle of the stack at 5000 K, held it at 3200 K for 4.5 ps, cooled it to 1400 K in 9 ps and then to 100 K, and relaxed it. r²SCAN at 500 eV (PAW, Γ point, dipole correction) then relaxed it for up to 12 steps, towards 0.12 eV/Å. Atoms tagged 0 stayed where the potentials put them, and those tagged 2 moved as one body. The undoped stacks' and crystalline oxides' values were calculated beforehand in the DFT code, with the same PAW files. A threshold shift is the vacuum step of a blank, which is the same stack with a layer of HfO₂, less this stack's.", "check_against_measurements": "This method missed its check: for six elements, differences between mean shifts were 0.32 V off, where 0.25 was allowed and predicting no change gives 0.44. That supports a large change's direction, and not its size. The other quantities are unchecked. Measured with Al alone, in other stacks: +40 mV for each 10¹⁴/cm² (Suarez-Segovia et al., IEEE Electron Device Letters), and +0.12 V for 0.56 nm of its oxide (Zheng et al., IEEE Transactions on Electron Devices, 2022).", "limits": "There is no silicon channel, gate metal or fixed charge, and the layer was put at the interface by hand. The potentials have no explicit long-range electrostatics. PET-MAD's energies favour large dipoles more than r²SCAN's do, so it probably exaggerates differences between layers. The slab's free faces can set its gap. The melt's height is fixed by an assumed volume for each oxide, which the added thickness mostly repeats.", "note": "This is one small glass. Its step scatters from glass to glass by 0.6 to 1.2 V, depending on the layer, so only the mean of many is a prediction. A state's shares are as the DFT code divides it among the atoms, and another division would give other shares.", "zero_of_the_shifts": "The blank only adds HfO₂ to HfO₂, which should shift nothing, yet its vacuum step lies 0.26 ± 0.05 V from that of the stack with no layer, for an unknown cause. So the zero of these shifts is unsure by about that much, and those from the blank were mostly more negative than the measured ones.", "threshold_shift_of_all_cells_V": {"mean": 0.183, "standard_error": 0.08, "cells": 128, "mean_from_the_stack_with_no_layer": 0.448}, "r2SCAN": {"vacuum_step_hafnia_less_silica_eV": -1.952, "slab_gap_eV": 4.064, "highest_filled_state_shares": {"Si": 0.01, "O": 0.94, "Hf": 0.03, "Al": 0.02}, "lowest_empty_state_shares": {"Si": 0.0, "O": 0.39, "Hf": 0.61, "Al": 0.0}, "threshold_shift_V": 0.039, "largest_force_left_eV_per_angstrom": 0.103, "dopants": {"Al": {"effective_coordination_number": 4.07, "oxygen_bond_angstrom": 1.803, "share_of_its_oxygens_on_Si": 0.56, "share_of_its_oxygens_on_Hf": 0.48}}, "Si_O_Si_bridges": 40, "oxygens_on_one_Si": 16, "O_O_bonds": 0}, "structure_from_the_learned_potentials": {"cell_angstrom": [10.5, 10.5, 29.0], "elements": "Si Si O O O O Si Si O Si Si Si O O Si O O O O O Si Si Si O Si Si O O Si Si O Si O O O O O Si Si O O O O O O O O O O O Si O Si O O O Si O O O Si O O O O O O O O Si Si O O O O O O O O Hf Hf O Hf Hf O O Hf O O Hf Hf O O O Hf O O O O O O O Hf O O Hf Hf Hf Hf O O Hf Hf O O O Hf Hf O O O O O O Hf O O Hf Hf O O O O Hf O O Hf O O O Hf O Hf O Al O Al Al Al Al O O Al O O O O Al O O O O Al O", "tags": "01010001011101111101010101100000111011110001101110110101101000011001101012222211222222211221121212121111111222211221222111212212121221111122111111111111111111111111", "positions_angstrom": [[0.085, 1.847, 6.539], [1.19, 8.301, 9.746], [5.733, 1.923, 9.201], [9.96, 0.934, 11.587], [9.48, 2.924, 5.908], [9.494, 8.159, 6.479], [8.336, 3.964, 6.534], [10.27, 9.882, 11.337], [6.788, 7.422, 6.249], [3.28, 2.201, 11.378], [6.861, 0.853, 9.73], [5.134, 10.489, 12.02], [6.843, 3.628, 5.96], [5.316, 6.074, 11.811], [5.55, 7.555, 11.262], [3.767, 2.891, 12.792], [7.107, 7.778, 10.869], [10.283, 9.054, 12.73], [8.656, 5.58, 6.43], [9.744, 6.553, 13.305], [0.212, 9.227, 6.83], [0.162, 2.393, 11.469], [4.4, 2.756, 8.806], [0.081, 3.159, 12.844], [8.275, 7.118, 6.911], [7.854, 8.536, 9.654], [1.267, 9.661, 10.675], [4.267, 8.167, 5.467], [3.259, 9.254, 6.218], [3.869, 7.798, 8.586], [1.657, 8.867, 6.106], [5.261, 3.991, 6.221], [9.748, 5.812, 15.909], [9.168, 9.213, 10.328], [1.751, 7.424, 13.556], [4.216, 2.88, 5.596], [5.128, 8.873, 12.183], [6.352, 4.629, 16.779], [8.821, 6.014, 14.531], [3.79, 3.237, 10.216], [1.594, 2.156, 5.99], [10.28, 0.24, 6.343], [2.362, 7.375, 9.014], [4.728, 7.882, 9.91], [1.77, 9.25, 15.725], [8.092, 7.309, 8.531], [8.29, 1.561, 9.52], [3.902, 0.708, 11.225], [6.357, 3.57, 13.048], [3.715, 9.208, 7.788], [7.34, 3.246, 14.285], [6.996, 9.832, 9.061], [5.203, 6.975, 6.146], [8.522, 4.392, 14.292], [8.313, 3.641, 8.115], [7.748, 4.846, 17.615], [0.417, 7.528, 12.661], [0.012, 2.103, 8.14], [0.642, 7.274, 10.989], [4.516, 6.73, 7.586], [3.172, 1.799, 6.267], [5.078, 5.465, 5.521], [3.427, 1.845, 7.878], [1.714, 2.1, 11.148], [9.989, 3.338, 10.332], [3.462, 0.288, 5.71], [4.916, 3.97, 7.833], [7.766, 1.72, 14.636], [6.49, 0.525, 11.3], [9.313, 2.744, 9.008], [3.025, 4.879, 15.144], [0.502, 9.185, 8.448], [6.7, 9.549, 15.527], [4.279, 4.37, 21.72], [1.803, 2.614, 23.478], [4.612, 6.12, 23.532], [9.862, 2.612, 23.532], [1.803, 6.117, 23.478], [3.888, 5.279, 13.887], [9.443, 6.181, 18.063], [3.169, 9.616, 22.005], [7.052, 9.618, 23.476], [5.757, 7.866, 23.106], [0.505, 4.362, 23.107], [4.279, 0.868, 21.721], [1.751, 7.867, 21.519], [0.504, 7.863, 23.106], [2.843, 8.032, 18.037], [5.572, 9.573, 19.706], [0.507, 0.863, 23.107], [8.42, 9.615, 22.004], [0.131, 4.489, 17.801], [5.34, 8.209, 17.655], [9.532, 0.864, 21.72], [3.824, 2.526, 17.658], [7.002, 7.863, 21.519], [2.54, 0.862, 17.668], [1.803, 9.615, 23.478], [0.028, 2.508, 15.678], [7.053, 6.118, 23.479], [0.407, 2.667, 19.775], [0.3, 9.61, 19.7], [6.851, 4.502, 19.489], [5.526, 3.825, 17.989], [5.083, 1.168, 18.506], [1.389, 7.889, 19.455], [1.468, 4.317, 19.408], [3.168, 6.119, 22.005], [5.754, 0.866, 23.107], [4.611, 9.616, 23.531], [7.049, 2.615, 23.476], [4.073, 9.777, 18.298], [9.388, 9.603, 18.089], [9.862, 6.113, 23.529], [1.752, 4.366, 21.522], [0.083, 0.696, 17.85], [8.418, 2.613, 22.006], [8.419, 6.114, 22.004], [4.609, 2.619, 23.533], [8.121, 9.57, 19.782], [2.97, 2.584, 19.679], [10.481, 7.891, 17.852], [9.529, 4.362, 21.721], [7.612, 2.635, 19.789], [3.169, 2.618, 22.004], [7.001, 0.865, 21.52], [2.069, 1.452, 14.442], [5.754, 4.367, 23.108], [0.9, 0.425, 16.0], [6.999, 4.367, 21.522], [8.139, 6.113, 19.812], [1.752, 0.868, 21.52], [9.53, 7.865, 21.717], [6.662, 7.893, 19.346], [6.414, 3.62, 15.585], [2.873, 6.158, 19.826], [6.847, 0.778, 19.36], [5.551, 6.15, 19.361], [4.28, 7.868, 21.718], [9.862, 9.613, 23.531], [1.342, 0.978, 19.45], [0.318, 6.126, 19.627], [3.907, 6.318, 17.986], [2.876, 9.746, 19.882], [2.658, 7.895, 15.007], [4.323, 8.487, 15.118], [5.07, 10.034, 15.044], [0.974, 2.806, 14.22], [3.831, 1.892, 14.446], [7.928, 0.359, 15.76], [4.457, 0.98, 15.922], [7.543, 6.878, 14.96], [6.52, 7.755, 16.167], [2.889, 6.277, 16.017], [5.594, 6.029, 16.55], [7.867, 7.797, 17.652], [9.524, 10.098, 15.895], [4.998, 4.627, 12.748], [3.653, 3.388, 15.645], [4.911, 0.533, 13.561], [7.758, 0.47, 17.593], [2.915, 4.429, 17.897], [0.07, 4.224, 16.101], [1.455, 4.416, 14.896]]}, "structure_after_r2SCAN": {"cell_angstrom": [10.5, 10.5, 29.0], "elements": "Si Si O O O O Si Si O Si Si Si O O Si O O O O O Si Si Si O Si Si O O Si Si O Si O O O O O Si Si O O O O O O O O O O O Si O Si O O O Si O O O Si O O O O O O O O Si Si O O O O O O O O Hf Hf O Hf Hf O O Hf O O Hf Hf O O O Hf O O O O O O O Hf O O Hf Hf Hf Hf O O Hf Hf O O O Hf Hf O O O O O O Hf O O Hf Hf O O O O Hf O O Hf O O O Hf O Hf O Al O Al Al Al Al O O Al O O O O Al O O O O Al O", "tags": "01010001011101111101010101100000111011110001101110110101101000011001101012222211222222211221121212121111111222211221222111212212121221111122111111111111111111111111", "positions_angstrom": [[0.085, 1.847, 6.539], [1.22, 8.351, 9.729], [5.733, 1.923, 9.201], [10.01, 1.043, 11.509], [9.48, 2.924, 5.908], [9.494, 8.159, 6.479], [8.336, 3.964, 6.534], [10.291, 9.99, 11.252], [6.788, 7.422, 6.249], [3.317, 2.384, 11.411], [6.871, 0.871, 9.713], [5.129, 10.636, 12.013], [6.843, 3.628, 5.96], [5.276, 6.218, 11.774], [5.54, 7.696, 11.251], [3.883, 3.124, 12.787], [7.106, 7.882, 10.877], [10.292, 9.218, 12.673], [8.656, 5.58, 6.43], [9.75, 6.75, 13.244], [0.212, 9.227, 6.83], [0.147, 2.526, 11.485], [4.4, 2.756, 8.806], [-0.073, 3.277, 12.861], [8.275, 7.118, 6.911], [7.864, 8.572, 9.63], [1.299, 9.744, 10.62], [4.267, 8.167, 5.467], [3.259, 9.254, 6.218], [3.869, 7.798, 8.586], [1.657, 8.867, 6.106], [5.261, 3.991, 6.221], [9.809, 6.258, 15.867], [9.178, 9.28, 10.283], [1.757, 7.661, 13.556], [4.216, 2.88, 5.596], [5.091, 9.02, 12.153], [6.372, 5.019, 16.72], [8.842, 6.342, 14.515], [3.792, 3.332, 10.177], [1.594, 2.156, 5.99], [10.28, 0.24, 6.343], [2.362, 7.375, 9.014], [4.734, 7.985, 9.886], [1.801, 9.626, 15.661], [8.092, 7.309, 8.531], [8.303, 1.567, 9.523], [3.893, 0.876, 11.247], [6.472, 3.878, 13.013], [3.715, 9.208, 7.788], [7.387, 3.567, 14.291], [6.995, 9.859, 9.035], [5.203, 6.975, 6.146], [8.598, 4.688, 14.416], [8.313, 3.641, 8.115], [7.777, 5.265, 17.539], [0.439, 7.708, 12.634], [0.012, 2.103, 8.14], [0.673, 7.373, 10.993], [4.516, 6.73, 7.586], [3.172, 1.799, 6.267], [5.078, 5.465, 5.521], [3.427, 1.845, 7.878], [1.738, 2.333, 11.31], [9.998, 3.414, 10.294], [3.462, 0.288, 5.71], [4.916, 3.97, 7.833], [7.788, 2.044, 14.627], [6.506, 0.596, 11.292], [9.313, 2.744, 9.008], [3.024, 5.194, 15.12], [0.502, 9.185, 8.448], [6.738, 9.85, 15.466], [4.241, 4.846, 21.66], [1.764, 3.09, 23.417], [4.574, 6.595, 23.471], [9.823, 3.088, 23.472], [1.765, 6.593, 23.418], [3.972, 5.509, 13.91], [9.47, 6.619, 17.994], [3.131, 10.092, 21.944], [7.013, 10.094, 23.416], [5.718, 8.341, 23.046], [0.467, 4.837, 23.047], [4.241, 1.343, 21.66], [1.713, 8.343, 21.459], [0.466, 8.339, 23.046], [2.862, 8.489, 17.962], [5.564, 10.028, 19.62], [0.469, 1.338, 23.047], [8.382, 10.091, 21.944], [0.168, 4.927, 17.721], [5.358, 8.636, 17.593], [9.493, 1.34, 21.659], [3.807, 2.99, 17.7], [6.964, 8.339, 21.459], [2.522, 1.33, 17.616], [1.764, 10.09, 23.417], [0.075, 2.876, 15.673], [7.015, 6.594, 23.419], [0.398, 3.126, 19.704], [0.285, 10.053, 19.668], [6.872, 4.962, 19.425], [5.556, 4.247, 17.954], [5.078, 1.644, 18.495], [1.401, 8.348, 19.387], [1.449, 4.781, 19.351], [3.13, 6.594, 21.944], [5.716, 1.341, 23.047], [4.573, 10.091, 23.471], [7.011, 3.09, 23.416], [4.083, 10.243, 18.206], [9.39, 10.028, 18.047], [9.824, 6.589, 23.469], [1.713, 4.842, 21.461], [0.067, 1.121, 17.808], [8.38, 3.088, 21.945], [8.381, 6.589, 21.944], [4.571, 3.095, 23.472], [8.108, 10.024, 19.734], [2.953, 3.039, 19.663], [10.5, 8.337, 17.804], [9.491, 4.837, 21.66], [7.621, 3.089, 19.745], [3.131, 3.094, 21.944], [6.963, 1.341, 21.46], [2.082, 1.789, 14.402], [5.716, 4.843, 23.048], [0.931, 0.802, 15.971], [6.961, 4.843, 21.461], [8.145, 6.569, 19.75], [1.714, 1.344, 21.459], [9.492, 8.34, 21.657], [6.659, 8.346, 19.279], [6.405, 3.974, 15.551], [2.868, 6.653, 19.775], [6.849, 1.233, 19.295], [5.559, 6.598, 19.307], [4.242, 8.343, 21.658], [9.823, 10.089, 23.471], [1.317, 1.422, 19.394], [0.318, 6.574, 19.569], [3.927, 6.778, 17.929], [2.87, 10.218, 19.8], [2.65, 8.226, 14.973], [4.331, 8.744, 15.06], [5.088, 10.275, 15.005], [0.97, 3.13, 14.176], [3.849, 2.142, 14.468], [7.935, 0.679, 15.711], [4.46, 1.18, 15.91], [7.553, 7.194, 14.908], [6.564, 8.097, 16.125], [2.879, 6.603, 15.978], [5.616, 6.426, 16.513], [7.879, 8.196, 17.59], [9.545, 10.462, 15.878], [5.012, 4.798, 12.739], [3.612, 3.687, 15.672], [4.933, 0.749, 13.532], [7.727, 0.858, 17.525], [2.959, 4.885, 17.906], [0.048, 4.611, 16.026], [1.455, 4.76, 14.798]]}, "run_times": ["melt and quench of 2 cells with the learned potential PET-MAD, 64 runs (164 atoms): 2,243 to 5,578 s each on 4 vCPUs (AMD EPYC, Intel Xeon).", "r²SCAN relaxation, 128 runs (164 atoms): 92 to 671 s each on 16 vCPUs (AMD EPYC, Intel Xeon).", "HSE06 single point, 4 runs (164 atoms): 344 to 856 s each on 16 vCPUs (AMD EPYC, Intel Xeon)."]}